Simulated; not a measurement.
{"series": "On fluorides and fluorinated surfaces, a metal atom takes 1 OiPr in exchange for the surface's halide", "what_changes": "the surface", "about": "These values are gathered from the members' own records, and the series may have further members that aren't given here. A pair of members is compared in the methods that have both. The methods disagree on it if two put it in opposite orders, each by more than any stated margin, and it's otherwise too close to tell if one is within that margin. Signs are counted likewise. A percentage is null where the mean size is within the margin. Agreement between methods doesn't show that they're right.", "quantities": [{"quantity": "the energy to take up the last ligand from its acid, in eV", "methods_and_checks": ["A model of a step in thermal atomic layer etching. Materials and reagents are varied systematically, so this pair needn't be a known or workable etch. Each value is the energy of its equation's right side less the left, so a large positive one is a very unfavourable step. What isn't in square brackets is a gas. Each gas is the one written molecule, though some would condense or form dimers, as those of Al and Ga do strongly. Plane-wave PAW DFT, with no zero-point terms. Learned potentials proposed the structures, r²SCAN+rVV10 converged them, and any other method is a single point on those. RPBE has no dispersion term, so can put a state that dispersion binds, as it does a large adsorbed molecule, far too high. This sort missed our check against the temperatures at which chlorosilanes and TiCl₄ begin to etch fluoride powders, which tests only an order. Over 17 cases, the energy of an atom's whole removal from one flat face in r²SCAN+rVV10 put 28 of 38 like pairs (74%) in the measured order, where the mark was 75% and chance gives 50%. Those cases rest on seven slabs, and no other ligand or sort of surface was tested. With two or more ligands on the atom, one search alone can miss a far lower form. "], "members": [{"member": "GaF₃(01-12) at its fivefold site", "note": "[surface] + iPrOH → [Ga with 1 OiPr] + HF. OiPr is isopropoxide.", "r²SCAN+rVV10": -0.53, "HSE06-D3(BJ)": -0.47, "rev-vdW-DF2": -0.48, "RPBE": 0.32, "ωB97M-V": -0.57}, {"member": "HfF₄(100)", "note": "[surface] + iPrOH → [Hf with 1 OiPr] + HF. OiPr is isopropoxide.", "r²SCAN+rVV10": -0.17, "HSE06-D3(BJ)": -0.24, "rev-vdW-DF2": -0.15, "RPBE": 0.22, "ωB97M-V": -0.2}, {"member": "InF₃(01-12)", "note": "[surface] + iPrOH → [In with 1 OiPr] + HF. OiPr is isopropoxide.", "r²SCAN+rVV10": -0.08, "HSE06-D3(BJ)": -0.13, "rev-vdW-DF2": -0.11, "RPBE": 0.38, "ωB97M-V": -0.12}, {"member": "LaF₃(0001)", "note": "[surface] + iPrOH → [La with 1 OiPr] + HF. OiPr is isopropoxide.", "r²SCAN+rVV10": 0.37, "HSE06-D3(BJ)": 0.26, "rev-vdW-DF2": 0.36, "RPBE": 1.0, "ωB97M-V": 0.28}, {"member": "LiF(100)", "note": "[surface] + iPrOH → [Li with 1 OiPr] + HF. OiPr is isopropoxide.", "r²SCAN+rVV10": 1.01, "HSE06-D3(BJ)": 0.8, "rev-vdW-DF2": 1.03, "RPBE": 1.5, "ωB97M-V": 0.98}, {"member": "MgF₂(110)", "note": "[surface] + iPrOH → [Mg with 1 OiPr] + HF. OiPr is isopropoxide.", "r²SCAN+rVV10": 0.34, "HSE06-D3(BJ)": 0.27, "rev-vdW-DF2": 0.41, "RPBE": 1.13, "ωB97M-V": 0.29}, {"member": "ScF₃(100) at its fivefold site", "note": "[surface] + iPrOH → [Sc with 1 OiPr] + HF. OiPr is isopropoxide. Its own record lists a doubt.", "r²SCAN+rVV10": 0.11, "HSE06-D3(BJ)": 0.18, "rev-vdW-DF2": 0.18, "RPBE": 0.77, "ωB97M-V": 0.04}, {"member": "SrF₂(111)", "note": "[surface] + iPrOH → [Sr with 1 OiPr] + HF. OiPr is isopropoxide.", "r²SCAN+rVV10": 0.71, "HSE06-D3(BJ)": 0.57, "rev-vdW-DF2": 0.7, "RPBE": 1.11, "ωB97M-V": 0.68}, {"member": "ZnF₂(110)", "note": "[surface] + iPrOH → [Zn with 1 OiPr] + HF. OiPr is isopropoxide.", "r²SCAN+rVV10": -0.33, "HSE06-D3(BJ)": -0.25, "rev-vdW-DF2": -0.3, "RPBE": 0.49, "ωB97M-V": -0.33}, {"member": "fluorinated bixbyite In₂O₃(111), with 3.4 F per nm²", "note": "[surface] + iPrOH → [In with 1 OiPr] + HF. OiPr is isopropoxide.", "r²SCAN+rVV10": -0.19, "HSE06-D3(BJ)": -0.27, "rev-vdW-DF2": -0.21, "RPBE": 0.42, "ωB97M-V": -0.25}, {"member": "fluorinated monoclinic HfO₂(-111), with 18.3 F per nm²", "note": "[surface] + iPrOH → [Hf with 1 OiPr] + HF. It starts from a rebuilt surface, 1.19 eV below the prepared one in r²SCAN+rVV10, in which the Hf atom has already come out onto the surface, 6.3 Å from its site, and has 6 F as neighbours. An O and an F have also traded sites 8 Å from that atom, which gives 0.2 eV of that gain. With 1 OiPr, 1 of the surface's own O has changed site. That state's energy includes this, on which the methods can differ much. With 1 OiPr, the Hf atom has moved 6.6 Å from its place in the rebuilt surface. OiPr is isopropoxide. The whole face can rebuild to a lower form. Its own record lists a doubt.", "r²SCAN+rVV10": -0.23, "HSE06-D3(BJ)": -0.07, "rev-vdW-DF2": 0.16, "RPBE": 1.88, "ωB97M-V": -0.31}, {"member": "fluorinated monoclinic ZrO₂(-111), with 18.0 F per nm²", "note": "[surface] + iPrOH → [Zr with 1 OiPr] + HF. It starts from a rebuilt surface, 0.85 eV below the prepared one in r²SCAN+rVV10, in which the Zr atom has already come out onto the surface, 6.4 Å from its site, and has 6 F as neighbours. An O and an F have also traded sites 8 Å from that atom, which gives 0.2 eV of that gain. With 1 OiPr, 1 of the surface's own O has changed site. That state's energy includes this, on which the methods can differ much. With 1 OiPr, the Zr atom has moved 6.6 Å from its place in the rebuilt surface. OiPr is isopropoxide. The whole face can rebuild to a lower form. Its own record lists a doubt.", "r²SCAN+rVV10": -0.16, "HSE06-D3(BJ)": -0.15, "rev-vdW-DF2": 0.11, "RPBE": 1.78, "ωB97M-V": -0.3}, {"member": "fluorinated rutile SnO₂(110), with 9.3 F per nm²", "note": "[surface] + iPrOH → [Sn with 1 OiPr] + HF. OiPr is isopropoxide. By a learned potential, the surface with 1 OiPr on its Sn atom and 1 F fewer is metastable by about 0.6 eV. Its own record lists a doubt.", "r²SCAN+rVV10": 0.11, "HSE06-D3(BJ)": 0.06, "rev-vdW-DF2": 0.07, "RPBE": 0.61}, {"member": "fluorinated wurtzite ZnO(10-10), with 11.9 F per nm²", "note": "[surface] + iPrOH → [Zn with 1 OiPr] + HF. OiPr is isopropoxide. The whole face can rebuild to a lower form.", "r²SCAN+rVV10": -0.3, "HSE06-D3(BJ)": -0.29, "rev-vdW-DF2": -0.29, "RPBE": 0.33, "ωB97M-V": -0.32}, {"member": "fluorinated α-Al₂O₃(0001), with 10.2 F per nm²", "note": "[surface] + iPrOH → [Al with 1 OiPr] + HF. It starts from a rebuilt surface, 0.97 eV below the prepared one in r²SCAN+rVV10, in which the Al atom has moved 5.5 Å and has 3 F and 3 O as neighbours. OiPr is isopropoxide. Its own record lists a doubt.", "r²SCAN+rVV10": -0.63, "HSE06-D3(BJ)": -0.74, "rev-vdW-DF2": -0.61, "RPBE": -0.06, "ωB97M-V": -0.71}, {"member": "fluorinated α-Al₂O₃(0001), with 15.3 F per nm²", "note": "[surface] + iPrOH → [Al with 1 OiPr] + HF. OiPr is isopropoxide. Its own record lists a doubt.", "r²SCAN+rVV10": 0.27, "HSE06-D3(BJ)": 0.15, "rev-vdW-DF2": 0.25, "RPBE": 0.93, "ωB97M-V": 0.15}, {"member": "fluorinated β-Ga₂O₃(010), with 11.6 F per nm²", "note": "[surface] + iPrOH → [Ga with 1 OiPr] + HF. OiPr is isopropoxide. The whole face can rebuild to a lower form.", "r²SCAN+rVV10": -0.5, "HSE06-D3(BJ)": -0.52, "rev-vdW-DF2": -0.49, "RPBE": 0.1, "ωB97M-V": -0.54}, {"member": "α-AlF₃(01-12) at its fivefold site", "note": "[surface] + iPrOH → [Al with 1 OiPr] + HF. OiPr is isopropoxide.", "r²SCAN+rVV10": -0.09, "HSE06-D3(BJ)": -0.05, "rev-vdW-DF2": -0.03, "RPBE": 0.77, "ωB97M-V": -0.15}, {"member": "α-AlF₃(01-12) at its sixfold site", "note": "[surface] + iPrOH → [Al with 1 OiPr] + HF. OiPr is isopropoxide.", "r²SCAN+rVV10": -0.09, "HSE06-D3(BJ)": -0.05, "rev-vdW-DF2": -0.03, "RPBE": 0.77, "ωB97M-V": -0.15}, {"member": "α-AlF₃(01-12) with one added AlF₃ unit", "note": "[surface] + iPrOH → [Al with 1 OiPr] + HF. OiPr is isopropoxide.", "r²SCAN+rVV10": -0.15, "HSE06-D3(BJ)": -0.17, "rev-vdW-DF2": -0.14, "RPBE": 0.48, "ωB97M-V": -0.22}, {"member": "α-cristobalite SiO₂(101) with 4.9 F per nm²", "note": "[surface] + iPrOH → [Si with 1 OiPr] + HF. OiPr is isopropoxide.", "r²SCAN+rVV10": 0.19, "HSE06-D3(BJ)": 0.11, "rev-vdW-DF2": 0.16, "RPBE": 0.55, "ωB97M-V": 0.11}, {"member": "β-Si₃N₄(0001) with 6.0 F and 6.0 NH per nm²", "note": "[surface] + iPrOH → [Si with 1 OiPr] + HF. OiPr is isopropoxide. Its own record lists a doubt.", "r²SCAN+rVV10": 0.26, "HSE06-D3(BJ)": 0.14, "rev-vdW-DF2": 0.21, "RPBE": 0.68, "ωB97M-V": 0.16}, {"member": "β-ZrF₄(100)", "note": "[surface] + iPrOH → [Zr with 1 OiPr] + HF. OiPr is isopropoxide.", "r²SCAN+rVV10": -0.18, "HSE06-D3(BJ)": -0.26, "rev-vdW-DF2": -0.19, "RPBE": 0.15, "ωB97M-V": -0.2}, {"member": "β-ZrF₄(100) with one added ZrF₄ unit", "note": "[surface] + iPrOH → [Zr with 1 OiPr] + HF. It starts from a rebuilt surface, 0.06 eV below the prepared one in r²SCAN+rVV10, in which the Zr atom has 6 F as neighbours. HSE06-D3(BJ), rev-vdW-DF2 and above all RPBE put the prepared surface below the rebuilt one, which shifts their values wherever only one side is rebuilt. OiPr is isopropoxide.", "r²SCAN+rVV10": -0.11, "HSE06-D3(BJ)": -0.14, "rev-vdW-DF2": -0.06, "RPBE": 0.68, "ωB97M-V": -0.15}], "agreement": {"margin": 0.03, "all methods but RPBE": {"on_each_member's_sign": {"agree": 20, "disagree": 2, "too_close_to_tell": 2}, "on_each_pair's_order": {"agree": 223, "disagree": 21, "too_close_to_tell": 32}}, "all methods": {"on_each_member's_sign": {"agree": 10, "disagree": 14}, "on_each_pair's_order": {"agree": 189, "disagree": 58, "too_close_to_tell": 29}}, "HSE06-D3(BJ) against r²SCAN+rVV10": {"on_each_member's_sign": {"agree": 24, "disagree": 0}, "on_each_pair's_order": {"agree": 235, "disagree": 9, "too_close_to_tell": 32}, "mean_difference": -0.0371, "mean_absolute_difference_as_percent_of_the_mean_size": 25.7, "mean_absolute_difference_in_changes_between_members_as_percent_of_their_mean_size": 22.9}, "rev-vdW-DF2 against r²SCAN+rVV10": {"on_each_member's_sign": {"agree": 20, "disagree": 2, "too_close_to_tell": 2}, "on_each_pair's_order": {"agree": 236, "disagree": 15, "too_close_to_tell": 25}, "mean_difference": 0.0383, "mean_absolute_difference_as_percent_of_the_mean_size": 19.1, "mean_absolute_difference_in_changes_between_members_as_percent_of_their_mean_size": 20.7}, "ωB97M-V against r²SCAN+rVV10": {"on_each_member's_sign": {"agree": 23, "disagree": 0}, "on_each_pair's_order": {"agree": 228, "disagree": 0, "too_close_to_tell": 25}, "mean_difference": -0.0587, "mean_absolute_difference_as_percent_of_the_mean_size": 19.3, "mean_absolute_difference_in_changes_between_members_as_percent_of_their_mean_size": 9.0}, "RPBE against r²SCAN+rVV10": {"on_each_member's_sign": {"agree": 10, "disagree": 14}, "on_each_pair's_order": {"agree": 198, "disagree": 52, "too_close_to_tell": 26}, "mean_difference": 0.723, "mean_absolute_difference_as_percent_of_the_mean_size": 244.2, "mean_absolute_difference_in_changes_between_members_as_percent_of_their_mean_size": 93.9}}}, {"quantity": "the energy for the atom to leave with its ligands, in eV", "methods_and_checks": ["A model of a step in thermal atomic layer etching. Materials and reagents are varied systematically, so this pair needn't be a known or workable etch. Each value is the energy of its equation's right side less the left, so a large positive one is a very unfavourable step. What isn't in square brackets is a gas. Each gas is the one written molecule, though some would condense or form dimers, as those of Al and Ga do strongly. Plane-wave PAW DFT, with no zero-point terms. Learned potentials proposed the structures, r²SCAN+rVV10 converged them, and any other method is a single point on those. RPBE has no dispersion term, so can put a state that dispersion binds, as it does a large adsorbed molecule, far too high. This sort missed our check against the temperatures at which chlorosilanes and TiCl₄ begin to etch fluoride powders, which tests only an order. Over 17 cases, the energy of an atom's whole removal from one flat face in r²SCAN+rVV10 put 28 of 38 like pairs (74%) in the measured order, where the mark was 75% and chance gives 50%. Those cases rest on seven slabs, and no other ligand or sort of surface was tested. With two or more ligands on the atom, one search alone can miss a far lower form. "], "members": [{"member": "GaF₃(01-12) at its fivefold site", "note": "[Ga with 1 OiPr] → [vacancy] + GaF₂(OiPr). In r²SCAN+rVV10 the vacancy can heal by 1.1 eV.", "r²SCAN+rVV10": 5.4, "HSE06-D3(BJ)": 4.82, "rev-vdW-DF2": 4.31, "RPBE": 2.2, "ωB97M-V": 5.25}, {"member": "HfF₄(100)", "note": "[Hf with 1 OiPr] → [vacancy] + HfF₃(OiPr).", "r²SCAN+rVV10": 4.15, "HSE06-D3(BJ)": 3.74, "rev-vdW-DF2": 3.16, "RPBE": 0.99, "ωB97M-V": 4.19}, {"member": "InF₃(01-12)", "note": "[In with 1 OiPr] → [vacancy] + InF₂(OiPr).", "r²SCAN+rVV10": 5.08, "HSE06-D3(BJ)": 4.69, "rev-vdW-DF2": 4.07, "RPBE": 2.39, "ωB97M-V": 4.97}, {"member": "LaF₃(0001)", "note": "[La with 1 OiPr] → [vacancy] + LaF₂(OiPr).", "r²SCAN+rVV10": 6.58, "HSE06-D3(BJ)": 6.19, "rev-vdW-DF2": 5.56, "RPBE": 2.71, "ωB97M-V": 6.85}, {"member": "LiF(100)", "note": "[Li with 1 OiPr] → [vacancy] + Li(OiPr).", "r²SCAN+rVV10": 3.88, "HSE06-D3(BJ)": 4.11, "rev-vdW-DF2": 3.44, "RPBE": 2.47, "ωB97M-V": 3.81}, {"member": "MgF₂(110)", "note": "[Mg with 1 OiPr] → [vacancy] + MgF(OiPr). In r²SCAN+rVV10 the vacancy can heal by 1.0 eV.", "r²SCAN+rVV10": 6.52, "HSE06-D3(BJ)": 6.3, "rev-vdW-DF2": 5.67, "RPBE": 3.95, "ωB97M-V": 6.31}, {"member": "ScF₃(100) at its fivefold site", "note": "[Sc with 1 OiPr] → [vacancy] + ScF₂(OiPr). In r²SCAN+rVV10 the vacancy can heal by 0.5 eV. Its own record lists a doubt.", "r²SCAN+rVV10": 5.42, "HSE06-D3(BJ)": 5.79, "rev-vdW-DF2": 5.06, "RPBE": 4.32, "ωB97M-V": 5.52}, {"member": "SrF₂(111)", "note": "[Sr with 1 OiPr] → [vacancy] + SrF(OiPr).", "r²SCAN+rVV10": 6.79, "HSE06-D3(BJ)": 6.74, "rev-vdW-DF2": 6.2, "RPBE": 4.67, "ωB97M-V": 6.88}, {"member": "ZnF₂(110)", "note": "[Zn with 1 OiPr] → [vacancy] + ZnF(OiPr). In r²SCAN+rVV10 the vacancy can heal by 0.7 eV.", "r²SCAN+rVV10": 4.62, "HSE06-D3(BJ)": 4.13, "rev-vdW-DF2": 3.65, "RPBE": 1.7, "ωB97M-V": 4.5}, {"member": "fluorinated bixbyite In₂O₃(111), with 3.4 F per nm²", "note": "[In with 1 OiPr] → [vacancy] + InF₂(OiPr).", "r²SCAN+rVV10": 6.98, "HSE06-D3(BJ)": 6.59, "rev-vdW-DF2": 5.86, "RPBE": 3.74, "ωB97M-V": 7.1}, {"member": "fluorinated monoclinic HfO₂(-111), with 18.3 F per nm²", "note": "[Hf with 1 OiPr] → [vacancy] + HfF₃(OiPr). It starts from a rebuilt surface, 1.19 eV below the prepared one in r²SCAN+rVV10, in which the Hf atom has already come out onto the surface, 6.3 Å from its site, and has 6 F as neighbours. An O and an F have also traded sites 8 Å from that atom, which gives 0.2 eV of that gain. With 1 OiPr, 1 of the surface's own O has changed site. That state's energy includes this, on which the methods can differ much. With 1 OiPr, the Hf atom has moved 6.6 Å from its place in the rebuilt surface. The whole face can rebuild to a lower form. Its own record lists a doubt.", "r²SCAN+rVV10": 3.34, "HSE06-D3(BJ)": 2.94, "rev-vdW-DF2": 2.34, "RPBE": -0.44, "ωB97M-V": 3.48}, {"member": "fluorinated monoclinic ZrO₂(-111), with 18.0 F per nm²", "note": "[Zr with 1 OiPr] → [vacancy] + ZrF₃(OiPr). It starts from a rebuilt surface, 0.85 eV below the prepared one in r²SCAN+rVV10, in which the Zr atom has already come out onto the surface, 6.4 Å from its site, and has 6 F as neighbours. An O and an F have also traded sites 8 Å from that atom, which gives 0.2 eV of that gain. With 1 OiPr, 1 of the surface's own O has changed site. That state's energy includes this, on which the methods can differ much. With 1 OiPr, the Zr atom has moved 6.6 Å from its place in the rebuilt surface. The whole face can rebuild to a lower form. Its own record lists a doubt.", "r²SCAN+rVV10": 3.17, "HSE06-D3(BJ)": 2.9, "rev-vdW-DF2": 2.31, "RPBE": -0.48, "ωB97M-V": 3.33}, {"member": "fluorinated rutile SnO₂(110), with 9.3 F per nm²", "note": "[Sn with 1 OiPr] → [vacancy] + SnF₃(OiPr). By a learned potential, the surface with 1 OiPr on its Sn atom and 1 F fewer is metastable by about 0.6 eV. Its own record lists a doubt.", "r²SCAN+rVV10": 5.95, "HSE06-D3(BJ)": 5.77, "rev-vdW-DF2": 4.71, "RPBE": 2.3}, {"member": "fluorinated wurtzite ZnO(10-10), with 11.9 F per nm²", "note": "[Zn with 1 OiPr] → [vacancy] + ZnF(OiPr). Around the vacancy, 1 of the surface's own O has changed site. That state's energy includes this, on which the methods can differ much. The whole face can rebuild to a lower form.", "r²SCAN+rVV10": 3.32, "HSE06-D3(BJ)": 3.17, "rev-vdW-DF2": 2.76, "RPBE": 1.44, "ωB97M-V": 3.31}, {"member": "fluorinated α-Al₂O₃(0001), with 10.2 F per nm²", "note": "[Al with 1 OiPr] → [vacancy] + AlF₂(OiPr). It starts from a rebuilt surface, 0.97 eV below the prepared one in r²SCAN+rVV10, in which the Al atom has moved 5.5 Å and has 3 F and 3 O as neighbours. Its own record lists a doubt.", "r²SCAN+rVV10": 5.56, "HSE06-D3(BJ)": 5.46, "rev-vdW-DF2": 4.94, "RPBE": 3.46, "ωB97M-V": 5.46}, {"member": "fluorinated α-Al₂O₃(0001), with 15.3 F per nm²", "note": "[Al with 1 OiPr] → [vacancy] + AlF₂(OiPr). Its own record lists a doubt.", "r²SCAN+rVV10": 5.06, "HSE06-D3(BJ)": 4.89, "rev-vdW-DF2": 4.2, "RPBE": 2.05, "ωB97M-V": 4.97}, {"member": "fluorinated β-Ga₂O₃(010), with 11.6 F per nm²", "note": "[Ga with 1 OiPr] → [vacancy] + GaF₂(OiPr). In r²SCAN+rVV10 the vacancy can heal by 1.2 eV. The whole face can rebuild to a lower form.", "r²SCAN+rVV10": 5.59, "HSE06-D3(BJ)": 5.0, "rev-vdW-DF2": 4.57, "RPBE": 2.36, "ωB97M-V": 5.57}, {"member": "α-AlF₃(01-12) at its fivefold site", "note": "[Al with 1 OiPr] → [vacancy] + AlF₂(OiPr). In r²SCAN+rVV10 the vacancy can heal by 0.7 eV.", "r²SCAN+rVV10": 6.25, "HSE06-D3(BJ)": 5.71, "rev-vdW-DF2": 5.24, "RPBE": 3.0, "ωB97M-V": 6.06}, {"member": "α-AlF₃(01-12) at its sixfold site", "note": "[Al with 1 OiPr] → [vacancy] + AlF₂(OiPr). In r²SCAN+rVV10 the vacancy can heal by 0.8 eV.", "r²SCAN+rVV10": 6.32, "HSE06-D3(BJ)": 5.78, "rev-vdW-DF2": 5.3, "RPBE": 3.07, "ωB97M-V": 6.12}, {"member": "α-AlF₃(01-12) with one added AlF₃ unit", "note": "[Al with 1 OiPr] → [vacancy] + AlF₂(OiPr).", "r²SCAN+rVV10": 4.13, "HSE06-D3(BJ)": 3.79, "rev-vdW-DF2": 3.44, "RPBE": 1.87, "ωB97M-V": 3.98}, {"member": "β-ZrF₄(100)", "note": "[Zr with 1 OiPr] → [vacancy] + ZrF₃(OiPr).", "r²SCAN+rVV10": 3.98, "HSE06-D3(BJ)": 3.64, "rev-vdW-DF2": 3.08, "RPBE": 0.91, "ωB97M-V": 4.02}, {"member": "β-ZrF₄(100) with one added ZrF₄ unit", "note": "[Zr with 1 OiPr] → [vacancy] + ZrF₃(OiPr). It starts from a rebuilt surface, 0.06 eV below the prepared one in r²SCAN+rVV10, in which the Zr atom has 6 F as neighbours. HSE06-D3(BJ), rev-vdW-DF2 and above all RPBE put the prepared surface below the rebuilt one, which shifts their values wherever only one side is rebuilt.", "r²SCAN+rVV10": 2.57, "HSE06-D3(BJ)": 1.96, "rev-vdW-DF2": 1.59, "RPBE": -1.14, "ωB97M-V": 2.59}], "agreement": {"margin": 0.03, "all methods but RPBE": {"on_each_member's_sign": {"agree": 22, "disagree": 0}, "on_each_pair's_order": {"agree": 207, "disagree": 16, "too_close_to_tell": 8}}, "all methods": {"on_each_member's_sign": {"agree": 19, "disagree": 3}, "on_each_pair's_order": {"agree": 186, "disagree": 39, "too_close_to_tell": 6}}, "HSE06-D3(BJ) against r²SCAN+rVV10": {"on_each_member's_sign": {"agree": 22, "disagree": 0}, "on_each_pair's_order": {"agree": 212, "disagree": 10, "too_close_to_tell": 9}, "mean_difference": -0.298, "mean_absolute_difference_as_percent_of_the_mean_size": 7.0, "mean_absolute_difference_in_changes_between_members_as_percent_of_their_mean_size": 18.2}, "rev-vdW-DF2 against r²SCAN+rVV10": {"on_each_member's_sign": {"agree": 22, "disagree": 0}, "on_each_pair's_order": {"agree": 216, "disagree": 8, "too_close_to_tell": 7}, "mean_difference": -0.873, "mean_absolute_difference_as_percent_of_the_mean_size": 17.4, "mean_absolute_difference_in_changes_between_members_as_percent_of_their_mean_size": 16.7}, "ωB97M-V against r²SCAN+rVV10": {"on_each_member's_sign": {"agree": 21, "disagree": 0}, "on_each_pair's_order": {"agree": 201, "disagree": 2, "too_close_to_tell": 7}, "mean_difference": -0.021, "mean_absolute_difference_as_percent_of_the_mean_size": 2.3, "mean_absolute_difference_in_changes_between_members_as_percent_of_their_mean_size": 10.1}, "RPBE against r²SCAN+rVV10": {"on_each_member's_sign": {"agree": 19, "disagree": 3}, "on_each_pair's_order": {"agree": 193, "disagree": 32, "too_close_to_tell": 6}, "mean_difference": -2.87, "mean_absolute_difference_as_percent_of_the_mean_size": 57.0, "mean_absolute_difference_in_changes_between_members_as_percent_of_their_mean_size": 56.7}}}, {"quantity": "the energy of the whole removal from this site, in eV", "methods_and_checks": ["A model of a step in thermal atomic layer etching. Materials and reagents are varied systematically, so this pair needn't be a known or workable etch. Each value is the energy of its equation's right side less the left, so a large positive one is a very unfavourable step. What isn't in square brackets is a gas. Each gas is the one written molecule, though some would condense or form dimers, as those of Al and Ga do strongly. Plane-wave PAW DFT, with no zero-point terms. Learned potentials proposed the structures, r²SCAN+rVV10 converged them, and any other method is a single point on those. RPBE has no dispersion term, so can put a state that dispersion binds, as it does a large adsorbed molecule, far too high. This sort missed our check against the temperatures at which chlorosilanes and TiCl₄ begin to etch fluoride powders, which tests only an order. Over 17 cases, the energy of an atom's whole removal from one flat face in r²SCAN+rVV10 put 28 of 38 like pairs (74%) in the measured order, where the mark was 75% and chance gives 50%. Those cases rest on seven slabs, and no other ligand or sort of surface was tested. With two or more ligands on the atom, one search alone can miss a far lower form. "], "members": [{"member": "GaF₃(01-12) at its fivefold site", "note": "[surface] + iPrOH → [vacancy] + GaF₂(OiPr) + HF. In r²SCAN+rVV10 the vacancy can heal by 1.1 eV.", "r²SCAN+rVV10": 4.87, "HSE06-D3(BJ)": 4.36, "rev-vdW-DF2": 3.84, "RPBE": 2.52, "ωB97M-V": 4.68}, {"member": "HfF₄(100)", "note": "[surface] + iPrOH → [vacancy] + HfF₃(OiPr) + HF.", "r²SCAN+rVV10": 3.99, "HSE06-D3(BJ)": 3.5, "rev-vdW-DF2": 3.0, "RPBE": 1.22, "ωB97M-V": 3.99}, {"member": "InF₃(01-12)", "note": "[surface] + iPrOH → [vacancy] + InF₂(OiPr) + HF.", "r²SCAN+rVV10": 4.99, "HSE06-D3(BJ)": 4.56, "rev-vdW-DF2": 3.96, "RPBE": 2.77, "ωB97M-V": 4.85}, {"member": "LaF₃(0001)", "note": "[surface] + iPrOH → [vacancy] + LaF₂(OiPr) + HF.", "r²SCAN+rVV10": 6.94, "HSE06-D3(BJ)": 6.45, "rev-vdW-DF2": 5.92, "RPBE": 3.72, "ωB97M-V": 7.13}, {"member": "LiF(100)", "note": "[surface] + iPrOH → [vacancy] + Li(OiPr) + HF.", "r²SCAN+rVV10": 4.89, "HSE06-D3(BJ)": 4.91, "rev-vdW-DF2": 4.48, "RPBE": 3.97, "ωB97M-V": 4.79}, {"member": "MgF₂(110)", "note": "[surface] + iPrOH → [vacancy] + MgF(OiPr) + HF. In r²SCAN+rVV10 the vacancy can heal by 1.0 eV.", "r²SCAN+rVV10": 6.86, "HSE06-D3(BJ)": 6.57, "rev-vdW-DF2": 6.08, "RPBE": 5.08, "ωB97M-V": 6.6}, {"member": "ScF₃(100) at its fivefold site", "note": "[surface] + iPrOH → [vacancy] + ScF₂(OiPr) + HF. In r²SCAN+rVV10 the vacancy can heal by 0.5 eV. Its own record lists a doubt.", "r²SCAN+rVV10": 5.53, "HSE06-D3(BJ)": 5.97, "rev-vdW-DF2": 5.24, "RPBE": 5.1, "ωB97M-V": 5.56}, {"member": "SrF₂(111)", "note": "[surface] + iPrOH → [vacancy] + SrF(OiPr) + HF.", "r²SCAN+rVV10": 7.5, "HSE06-D3(BJ)": 7.31, "rev-vdW-DF2": 6.9, "RPBE": 5.78, "ωB97M-V": 7.56}, {"member": "ZnF₂(110)", "note": "[surface] + iPrOH → [vacancy] + ZnF(OiPr) + HF. In r²SCAN+rVV10 the vacancy can heal by 0.7 eV.", "r²SCAN+rVV10": 4.29, "HSE06-D3(BJ)": 3.87, "rev-vdW-DF2": 3.35, "RPBE": 2.19, "ωB97M-V": 4.17}, {"member": "fluorinated bixbyite In₂O₃(111), with 3.4 F per nm²", "note": "[surface] + iPrOH → [vacancy] + InF₂(OiPr) + HF.", "r²SCAN+rVV10": 6.78, "HSE06-D3(BJ)": 6.32, "rev-vdW-DF2": 5.65, "RPBE": 4.15, "ωB97M-V": 6.86}, {"member": "fluorinated monoclinic HfO₂(-111), with 18.3 F per nm²", "note": "[surface] + iPrOH → [vacancy] + HfF₃(OiPr) + HF. It starts from a rebuilt surface, 1.19 eV below the prepared one in r²SCAN+rVV10, in which the Hf atom has already come out onto the surface, 6.3 Å from its site, and has 6 F as neighbours. An O and an F have also traded sites 8 Å from that atom, which gives 0.2 eV of that gain. The whole face can rebuild to a lower form. Its own record lists a doubt.", "r²SCAN+rVV10": 3.12, "HSE06-D3(BJ)": 2.86, "rev-vdW-DF2": 2.5, "RPBE": 1.44, "ωB97M-V": 3.17}, {"member": "fluorinated monoclinic ZrO₂(-111), with 18.0 F per nm²", "note": "[surface] + iPrOH → [vacancy] + ZrF₃(OiPr) + HF. It starts from a rebuilt surface, 0.85 eV below the prepared one in r²SCAN+rVV10, in which the Zr atom has already come out onto the surface, 6.4 Å from its site, and has 6 F as neighbours. An O and an F have also traded sites 8 Å from that atom, which gives 0.2 eV of that gain. The whole face can rebuild to a lower form. Its own record lists a doubt.", "r²SCAN+rVV10": 3.01, "HSE06-D3(BJ)": 2.75, "rev-vdW-DF2": 2.42, "RPBE": 1.3, "ωB97M-V": 3.03}, {"member": "fluorinated rutile SnO₂(110), with 9.3 F per nm²", "note": "[surface] + iPrOH → [vacancy] + SnF₃(OiPr) + HF. Its own record lists a doubt.", "r²SCAN+rVV10": 6.06, "HSE06-D3(BJ)": 5.83, "rev-vdW-DF2": 4.78, "RPBE": 2.91, "ωB97M-V": 6.1}, {"member": "fluorinated wurtzite ZnO(10-10), with 11.9 F per nm²", "note": "[surface] + iPrOH → [vacancy] + ZnF(OiPr) + HF. Around the vacancy, 1 of the surface's own O has changed site. That state's energy includes this, on which the methods can differ much. The whole face can rebuild to a lower form.", "r²SCAN+rVV10": 3.03, "HSE06-D3(BJ)": 2.88, "rev-vdW-DF2": 2.47, "RPBE": 1.77, "ωB97M-V": 2.99}, {"member": "fluorinated α-Al₂O₃(0001), with 10.2 F per nm²", "note": "[surface] + iPrOH → [vacancy] + AlF₂(OiPr) + HF. It starts from a rebuilt surface, 0.97 eV below the prepared one in r²SCAN+rVV10, in which the Al atom has moved 5.5 Å and has 3 F and 3 O as neighbours. Its own record lists a doubt.", "r²SCAN+rVV10": 4.92, "HSE06-D3(BJ)": 4.72, "rev-vdW-DF2": 4.34, "RPBE": 3.39, "ωB97M-V": 4.75}, {"member": "fluorinated α-Al₂O₃(0001), with 15.3 F per nm²", "note": "[surface] + iPrOH → [vacancy] + AlF₂(OiPr) + HF. Its own record lists a doubt.", "r²SCAN+rVV10": 5.32, "HSE06-D3(BJ)": 5.04, "rev-vdW-DF2": 4.46, "RPBE": 2.98, "ωB97M-V": 5.11}, {"member": "fluorinated β-Ga₂O₃(010), with 11.6 F per nm²", "note": "[surface] + iPrOH → [vacancy] + GaF₂(OiPr) + HF. In r²SCAN+rVV10 the vacancy can heal by 1.2 eV. The whole face can rebuild to a lower form.", "r²SCAN+rVV10": 5.09, "HSE06-D3(BJ)": 4.48, "rev-vdW-DF2": 4.08, "RPBE": 2.45, "ωB97M-V": 5.04}, {"member": "α-AlF₃(01-12) at its fivefold site", "note": "[surface] + iPrOH → [vacancy] + AlF₂(OiPr) + HF. In r²SCAN+rVV10 the vacancy can heal by 0.7 eV.", "r²SCAN+rVV10": 6.16, "HSE06-D3(BJ)": 5.66, "rev-vdW-DF2": 5.21, "RPBE": 3.77, "ωB97M-V": 5.91}, {"member": "α-AlF₃(01-12) at its sixfold site", "note": "[surface] + iPrOH → [vacancy] + AlF₂(OiPr) + HF. In r²SCAN+rVV10 the vacancy can heal by 0.8 eV.", "r²SCAN+rVV10": 6.23, "HSE06-D3(BJ)": 5.73, "rev-vdW-DF2": 5.26, "RPBE": 3.85, "ωB97M-V": 5.97}, {"member": "α-AlF₃(01-12) with one added AlF₃ unit", "note": "[surface] + iPrOH → [vacancy] + AlF₂(OiPr) + HF.", "r²SCAN+rVV10": 3.98, "HSE06-D3(BJ)": 3.62, "rev-vdW-DF2": 3.3, "RPBE": 2.35, "ωB97M-V": 3.76}, {"member": "β-ZrF₄(100)", "note": "[surface] + iPrOH → [vacancy] + ZrF₃(OiPr) + HF.", "r²SCAN+rVV10": 3.8, "HSE06-D3(BJ)": 3.38, "rev-vdW-DF2": 2.88, "RPBE": 1.06, "ωB97M-V": 3.82}, {"member": "β-ZrF₄(100) with one added ZrF₄ unit", "note": "[surface] + iPrOH → [vacancy] + ZrF₃(OiPr) + HF. It starts from a rebuilt surface, 0.06 eV below the prepared one in r²SCAN+rVV10, in which the Zr atom has 6 F as neighbours. HSE06-D3(BJ), rev-vdW-DF2 and above all RPBE put the prepared surface below the rebuilt one, which shifts their values wherever only one side is rebuilt.", "r²SCAN+rVV10": 2.45, "HSE06-D3(BJ)": 1.82, "rev-vdW-DF2": 1.53, "RPBE": -0.46, "ωB97M-V": 2.44}], "agreement": {"margin": 0.03, "all methods but RPBE": {"on_each_member's_sign": {"agree": 22, "disagree": 0}, "on_each_pair's_order": {"agree": 212, "disagree": 15, "too_close_to_tell": 4}}, "all methods": {"on_each_member's_sign": {"agree": 21, "disagree": 1}, "on_each_pair's_order": {"agree": 191, "disagree": 37, "too_close_to_tell": 3}}, "HSE06-D3(BJ) against r²SCAN+rVV10": {"on_each_member's_sign": {"agree": 22, "disagree": 0}, "on_each_pair's_order": {"agree": 215, "disagree": 11, "too_close_to_tell": 5}, "mean_difference": -0.328, "mean_absolute_difference_as_percent_of_the_mean_size": 7.4, "mean_absolute_difference_in_changes_between_members_as_percent_of_their_mean_size": 14.7}, "rev-vdW-DF2 against r²SCAN+rVV10": {"on_each_member's_sign": {"agree": 22, "disagree": 0}, "on_each_pair's_order": {"agree": 217, "disagree": 6, "too_close_to_tell": 8}, "mean_difference": -0.825, "mean_absolute_difference_as_percent_of_the_mean_size": 16.5, "mean_absolute_difference_in_changes_between_members_as_percent_of_their_mean_size": 17.0}, "ωB97M-V against r²SCAN+rVV10": {"on_each_member's_sign": {"agree": 22, "disagree": 0}, "on_each_pair's_order": {"agree": 223, "disagree": 4, "too_close_to_tell": 4}, "mean_difference": -0.0695, "mean_absolute_difference_as_percent_of_the_mean_size": 2.3, "mean_absolute_difference_in_changes_between_members_as_percent_of_their_mean_size": 9.0}, "RPBE against r²SCAN+rVV10": {"on_each_member's_sign": {"agree": 21, "disagree": 1}, "on_each_pair's_order": {"agree": 195, "disagree": 31, "too_close_to_tell": 5}, "mean_difference": -2.11, "mean_absolute_difference_as_percent_of_the_mean_size": 42.3, "mean_absolute_difference_in_changes_between_members_as_percent_of_their_mean_size": 49.0}}}, {"quantity": "the energy of the whole removal from the bulk crystal, in eV", "methods_and_checks": ["A model of a step in thermal atomic layer etching. Materials and reagents are varied systematically, so this pair needn't be a known or workable etch. Each value is the energy of its equation's right side less the left, so a large positive one is a very unfavourable step. What isn't in square brackets is a gas. Each gas is the one written molecule, though some would condense or form dimers, as those of Al and Ga do strongly. Plane-wave PAW DFT, with no zero-point terms. Learned potentials proposed the structures, r²SCAN+rVV10 converged them, and any other method is a single point on those. RPBE has no dispersion term, so can put a state that dispersion binds, as it does a large adsorbed molecule, far too high. This sort missed our check against the temperatures at which chlorosilanes and TiCl₄ begin to etch fluoride powders, which tests only an order. Over 17 cases, the energy of an atom's whole removal from one flat face in r²SCAN+rVV10 put 28 of 38 like pairs (74%) in the measured order, where the mark was 75% and chance gives 50%. Those cases rest on seven slabs, and no other ligand or sort of surface was tested. With two or more ligands on the atom, one search alone can miss a far lower form. "], "members": [{"member": "GaF₃(01-12) at its fivefold site", "note": "[Ga's share of the crystal] + iPrOH → GaF₂(OiPr) + HF. It doesn't depend on the face.", "r²SCAN+rVV10": 3.04, "HSE06-D3(BJ)": 2.66, "rev-vdW-DF2": 2.32, "RPBE": 1.38, "ωB97M-V": 2.88}, {"member": "HfF₄(100)", "note": "[Hf's share of the crystal] + iPrOH → HfF₃(OiPr) + HF. It doesn't depend on the face.", "r²SCAN+rVV10": 3.07, "HSE06-D3(BJ)": 2.66, "rev-vdW-DF2": 2.29, "RPBE": 0.89, "ωB97M-V": 3.08}, {"member": "InF₃(01-12)", "note": "[In's share of the crystal] + iPrOH → InF₂(OiPr) + HF. It doesn't depend on the face.", "r²SCAN+rVV10": 3.8, "HSE06-D3(BJ)": 3.48, "rev-vdW-DF2": 3.05, "RPBE": 2.22, "ωB97M-V": 3.68}, {"member": "LaF₃(0001)", "note": "[La's share of the crystal] + iPrOH → LaF₂(OiPr) + HF. It doesn't depend on the face.", "r²SCAN+rVV10": 5.21, "HSE06-D3(BJ)": 4.99, "rev-vdW-DF2": 4.53, "RPBE": 3.05, "ωB97M-V": 5.36}, {"member": "LiF(100)", "note": "[Li's share of the crystal] + iPrOH → Li(OiPr) + HF. It doesn't depend on the face.", "r²SCAN+rVV10": 3.73, "HSE06-D3(BJ)": 3.81, "rev-vdW-DF2": 3.42, "RPBE": 3.05, "ωB97M-V": 3.65}, {"member": "MgF₂(110)", "note": "[Mg's share of the crystal] + iPrOH → MgF(OiPr) + HF. It doesn't depend on the face.", "r²SCAN+rVV10": 5.03, "HSE06-D3(BJ)": 4.85, "rev-vdW-DF2": 4.47, "RPBE": 3.75, "ωB97M-V": 4.82}, {"member": "ScF₃(100) at its fivefold site", "note": "[Sc's share of the crystal] + iPrOH → ScF₂(OiPr) + HF. It doesn't depend on the face. Its own record lists a doubt.", "r²SCAN+rVV10": 4.26, "HSE06-D3(BJ)": 4.14, "rev-vdW-DF2": 3.73, "RPBE": 3.01, "ωB97M-V": 4.26}, {"member": "SrF₂(111)", "note": "[Sr's share of the crystal] + iPrOH → SrF(OiPr) + HF. It doesn't depend on the face.", "r²SCAN+rVV10": 5.34, "HSE06-D3(BJ)": 5.24, "rev-vdW-DF2": 4.88, "RPBE": 4.02, "ωB97M-V": 5.32}, {"member": "ZnF₂(110)", "note": "[Zn's share of the crystal] + iPrOH → ZnF(OiPr) + HF. It doesn't depend on the face.", "r²SCAN+rVV10": 3.11, "HSE06-D3(BJ)": 2.86, "rev-vdW-DF2": 2.42, "RPBE": 1.63, "ωB97M-V": 3.04}, {"member": "α-AlF₃(01-12) at its fivefold site", "note": "[Al's share of the crystal] + iPrOH → AlF₂(OiPr) + HF. It doesn't depend on the face.", "r²SCAN+rVV10": 3.9, "HSE06-D3(BJ)": 3.57, "rev-vdW-DF2": 3.28, "RPBE": 2.34, "ωB97M-V": 3.7}, {"member": "α-AlF₃(01-12) at its sixfold site", "note": "[Al's share of the crystal] + iPrOH → AlF₂(OiPr) + HF. It doesn't depend on the face.", "r²SCAN+rVV10": 3.9, "HSE06-D3(BJ)": 3.57, "rev-vdW-DF2": 3.28, "RPBE": 2.34, "ωB97M-V": 3.7}, {"member": "α-AlF₃(01-12) with one added AlF₃ unit", "note": "[Al's share of the crystal] + iPrOH → AlF₂(OiPr) + HF. It doesn't depend on the face.", "r²SCAN+rVV10": 3.9, "HSE06-D3(BJ)": 3.57, "rev-vdW-DF2": 3.28, "RPBE": 2.34, "ωB97M-V": 3.7}, {"member": "β-ZrF₄(100)", "note": "[Zr's share of the crystal] + iPrOH → ZrF₃(OiPr) + HF. It doesn't depend on the face.", "r²SCAN+rVV10": 2.95, "HSE06-D3(BJ)": 2.57, "rev-vdW-DF2": 2.21, "RPBE": 0.79, "ωB97M-V": 2.95}, {"member": "β-ZrF₄(100) with one added ZrF₄ unit", "note": "[Zr's share of the crystal] + iPrOH → ZrF₃(OiPr) + HF. It doesn't depend on the face.", "r²SCAN+rVV10": 2.95, "HSE06-D3(BJ)": 2.57, "rev-vdW-DF2": 2.21, "RPBE": 0.79, "ωB97M-V": 2.95}], "agreement": {"margin": 0.03, "all methods but RPBE": {"on_each_member's_sign": {"agree": 14, "disagree": 0}, "on_each_pair's_order": {"agree": 75, "disagree": 8, "too_close_to_tell": 8}}, "all methods": {"on_each_member's_sign": {"agree": 14, "disagree": 0}, "on_each_pair's_order": {"agree": 72, "disagree": 11, "too_close_to_tell": 8}}, "HSE06-D3(BJ) against r²SCAN+rVV10": {"on_each_member's_sign": {"agree": 14, "disagree": 0}, "on_each_pair's_order": {"agree": 82, "disagree": 4, "too_close_to_tell": 5}, "mean_difference": -0.261, "mean_absolute_difference_as_percent_of_the_mean_size": 7.0, "mean_absolute_difference_in_changes_between_members_as_percent_of_their_mean_size": 16.1}, "rev-vdW-DF2 against r²SCAN+rVV10": {"on_each_member's_sign": {"agree": 14, "disagree": 0}, "on_each_pair's_order": {"agree": 82, "disagree": 4, "too_close_to_tell": 5}, "mean_difference": -0.63, "mean_absolute_difference_as_percent_of_the_mean_size": 16.3, "mean_absolute_difference_in_changes_between_members_as_percent_of_their_mean_size": 15.2}, "ωB97M-V against r²SCAN+rVV10": {"on_each_member's_sign": {"agree": 14, "disagree": 0}, "on_each_pair's_order": {"agree": 78, "disagree": 4, "too_close_to_tell": 9}, "mean_difference": -0.0786, "mean_absolute_difference_as_percent_of_the_mean_size": 2.6, "mean_absolute_difference_in_changes_between_members_as_percent_of_their_mean_size": 13.0}, "RPBE against r²SCAN+rVV10": {"on_each_member's_sign": {"agree": 14, "disagree": 0}, "on_each_pair's_order": {"agree": 79, "disagree": 6, "too_close_to_tell": 6}, "mean_difference": -1.61, "mean_absolute_difference_as_percent_of_the_mean_size": 41.7, "mean_absolute_difference_in_changes_between_members_as_percent_of_their_mean_size": 51.0}}}]}